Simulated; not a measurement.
{"formula": "Cs2LiPaSe4", "space_group": "P2/m", "property": "orbital make-up of the electronic states", "method": {"name": "r²SCAN+rVV10, with Löwdin's projections of the states", "program": "our DFT code", "known_error": "In our tests on 61 crystals, our DFT code and VASP agreed within 0.05 eV on a centre and 1 point on a share nine times in ten, but another choice of orbitals often changes a share by 10 to 60% of itself, and typically moves a centre by 0.1 eV, or by 0.3 for an early metal's d and 0.7 for a metal's p."}, "notes": ["Our DFT code projects the states on free atoms' orbitals, made orthogonal by Löwdin's method, and our own script averages over energy, so counts and shares are approximate.", "A shell's centre is the mean energy of the middle 80% of its filled states, over all its element's atoms, and its marks are the means around their 10% and 90% points. Its count includes its share of the bonds, so a formally empty shell has one too.", "Energies are from the valence-band top, and states are counted down to −12 eV, or −17 for Cs 5p, Pa 6d and Se 4p. A shell may have gaps between its marks, so its centre is a mean and needn't be a level. Weight in a distant band can pull a mark far out, and the centre too.", "In reality the 5f states of Pa are much changed by spin–orbit coupling and by correlation, which are left out, so their figures are only a rough guide.", "The shares of the highest filled and the lowest empty state are means over any states that are degenerate with them. Those within 0.3 eV can differ, since a flatter band nearby can outweigh that state.", "The rest of the states lies in shells that aren't named, such as most elements' outer s, or in no orbital, as between the atoms. Most metals' empty p shells aren't projected on, so their neighbours' counts and shares take in part of that weight.", "The empty d shell of Cs isn't projected on, so the other atoms' shares take in part of that weight.", "The d shell of Pa is wide enough to take in part of the neighbours' states, so its weight in the filled states can be too high.", "These states are calculated without spin–orbit coupling, which would split Cs 5p and Se 4p.", "The remaining notes are on the crystal's structure and ground state.", "Few compounds of Pa have been made, so a missing competing phase is likelier than usual.", "The gap in r²SCAN+rVV10 is typically 20 to 30% too narrow, by our tests.", "With spin–orbit coupling a gap in r²SCAN+rVV10 is usually too narrow, so it needn't be nearer the real one than the gap without."], "values": {"filled_shells": {"Cs 5p": {"electrons_per_atom": 6.0, "centre_eV": -8.49, "lower_mark_eV": -9.1, "upper_mark_eV": -8.0}, "Pa 6d": {"electrons_per_atom": 2.7, "centre_eV": null, "lower_mark_eV": null, "upper_mark_eV": -1.2}, "Pa 5f": {"electrons_per_atom": 1.7, "centre_eV": -0.96, "lower_mark_eV": -2.4, "upper_mark_eV": -0.4}, "Se 4p": {"electrons_per_atom": 4.7, "centre_eV": -1.48, "lower_mark_eV": -2.8, "upper_mark_eV": -0.4}}, "shares_within_0.3_eV_of_the_valence_band_top_percent": {"Se 4p": 91, "Pa 5f": 5, "Pa 6d": 2, "the rest": 3}, "shares_within_0.3_eV_of_the_conduction_band_bottom_percent": {"Pa 5f": 94, "Pa 6d": 2, "Se 4p": 2, "the rest": 2}, "shares_of_the_highest_filled_state_percent": {"Se 4p": 97, "the rest": 3}, "shares_of_the_lowest_empty_state_percent": {"Pa 5f": 97, "Se 4p": 1, "the rest": 3}}, "structure": {"cell": {"a": 7.059, "b": 4.309, "c": 8.594, "beta": 106.63}, "sites": [["Cs", "1a", 0, 0, 0], ["Cs", "1e", 0.5, 0.5, 0], ["Li", "1f", 0, 0.5, 0.5], ["Pa", "1g", 0.5, 0, 0.5], ["Se", "2m", 0.2483, 0, 0.6827], ["Se", "2n", 0.2776, 0.5, 0.3186]], "relaxed_in": "r²SCAN+rVV10", "starting_structure": "a calculated one from the Alexandria database"}, "ground_state": {"method": "r²SCAN+rVV10", "program": "our DFT code", "energy_above_hull_meV_per_atom": 31, "magnetic_order": "none"}, "notes_on_the_results": {"notes": ["Part of Pa 6d lies far down, among the s bands, which pull its lower mark down to −11.8 eV, and can pull its centre too, which comes out at −3.56 eV, so neither is given as a value.", "The highest energy at which Cs 5p holds most of the states is −7.96 eV, and the next band begins 4.65 eV above that."]}, "run_times": {"this_property": ["Our DFT code, r²SCAN+rVV10 single point with density of states (8 atoms, 72 k-points, 728-point k-mesh for the density of states): 33 s on 16 vCPUs (Intel Xeon)."]}}